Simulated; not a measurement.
{"formula": "Fe3Ir5", "space_group": "Cmmm", "property": "altermagnetism and spin splitting", "method": {"name": "r²SCAN", "program": "dft", "known_error": "Its classing of a given order agreed with a second analysis for all 137 antiferromagnets in our tests, so it is as sure as the calculated order and structure."}, "notes": ["The values leave out spin–orbit coupling.", "The remaining notes are on the crystal's structure and ground state.", "r²SCAN puts the magnetic metals Cr, Fe and Co too low in energy beside many of their compounds, so one that has been made can seem unstable, most of all where that element is among its competing phases.", "r²SCAN can give a metal moments that are too large, or that the real one lacks, and can choose the wrong order."], "values": {"is_altermagnet": false, "largest_spin_moment_within_a_sphere_μB": 3.24}, "structure": {"cell": {"a": 7.229, "b": 7.791, "c": 3.857}, "sites": [["Fe", "2a", 0, 0, 0], ["Fe", "4j", 0, 0.2617, 0.5], ["Ir", "2b", 0.5, 0, 0], ["Ir", "4e", 0.25, 0.25, 0], ["Ir", "4h", 0.2377, 0, 0.5]], "relaxed_in": "r²SCAN", "starting_structure": "a calculated one from the Alexandria database"}, "ground_state": {"method": "r²SCAN", "program": "dft", "energy_above_hull_meV_per_atom": 42, "magnetic_order": "antiferromagnetic"}, "notes_on_the_results": {"notes": ["In the calculated order, spins are opposed in half of the Fe1–Fe2 pairs at 2.81 Å and in none of the Fe2–Fe2 pairs at 3.62 Å. An element's sites are numbered as they come in the structure. The real crystal's pattern can be another.", "It isn't an altermagnet, since a translation takes one spin's atoms to the other's, which makes the two spins' bands the same at every k-point. None of the orders that were searched is one."]}}